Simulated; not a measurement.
{"material": "amorphous Si₁₀Se₉₀", "nominal_atomic_percent": {"Se": 90.0, "Si": 10.0}, "how_its_cells_were_made": "A learned potential (a NEP) cooled 6 melts of about 100 atoms (starting temperature 1200 K) at 0.7 K/ps, under 0.3 GPa, and another, PET-MAD, annealed them. VASP, in r²SCAN+rVV10 without spin, then relaxed each glass's atoms and volume at 0 K. The melts were cooled under a load, which was chosen to bring six trial glasses near their measured densities. So fast a quench leaves more disorder than a real glass has, and the composition may really crystallise or unmix.", "cell": "Number 2 of 6. One cell's values scatter about the glass's.", "atoms_in_the_cell": {"Se": 90, "Si": 10}, "structure": {"method": "A learned potential's quench, last relaxed in r²SCAN+rVV10 by our DFT code.", "cubic_cell_side_angstrom": 14.521, "positions_angstrom": {"Se": [[11.23, 2.78, 6.91], [13.68, 10.09, 4.46], [3.15, 14.21, 10.82], [9.99, 11.31, 7.27], [2.1, 2.49, 2.94], [6.99, 13.13, 7.11], [6.07, 1.1, 12.52], [5.01, 12.69, 8.18], [4.69, 13.62, 12.45], [10.56, 11.09, 5.02], [10.21, 0.09, 4.32], [3.08, 10.66, 13.2], [2.56, 10.17, 9.02], [7.85, 6.9, 12.89], [0.92, 8.25, 0.69], [4.59, 5.2, 11.15], [6.7, 6.71, 3.24], [3.05, 4.11, 6.11], [11.01, 1.51, 10.46], [10.41, 2.92, 0.82], [13.49, 7.71, 4.47], [12.48, 1.19, 13.55], [0.93, 11.23, 12.37], [13.4, 9.75, 9.8], [7.34, 4.64, 13.3], [6.47, 1.51, 0.21], [8.65, 7.28, 0.64], [8.52, 1.41, 5.2], [12.32, 13.79, 8.09], [8.98, 13.9, 13.2], [4.07, 4.08, 9.21], [6.2, 10.18, 1.36], [8.54, 0.3, 0.83], [0.94, 14.14, 0.83], [5.78, 4.99, 1.83], [0.65, 5.96, 8.71], [0.66, 5.21, 14.34], [14.21, 4.51, 5.29], [3.92, 12.98, 2.46], [7.54, 2.4, 3.29], [9.87, 9.25, 0.42], [12.03, 12.48, 11.7], [1.16, 10.6, 3.35], [4.59, 0.85, 5.63], [3.62, 7.34, 4.53], [6.21, 10.14, 5.09], [1.14, 0.37, 11.84], [8.95, 5.7, 5.97], [9.4, 8.43, 9.5], [8.59, 3.47, 11.7], [12.16, 8.27, 12.22], [7.74, 3.91, 9.52], [9.03, 4.0, 2.52], [6.12, 6.78, 10.25], [11.63, 4.9, 0.49], [4.13, 9.62, 4.25], [9.13, 12.53, 3.82], [0.5, 10.54, 1.13], [5.91, 2.51, 9.09], [8.66, 9.71, 11.49], [3.46, 14.44, 7.45], [7.66, 9.84, 3.16], [14.31, 2.39, 8.82], [8.19, 0.09, 8.48], [9.94, 7.77, 5.42], [1.22, 13.79, 4.57], [9.01, 12.97, 10.0], [6.68, 6.17, 5.52], [2.22, 3.52, 13.78], [1.36, 2.71, 11.74], [1.91, 7.7, 6.17], [3.69, 5.83, 1.28], [11.36, 7.37, 3.54], [8.4, 9.59, 7.8], [1.67, 7.68, 11.54], [13.06, 1.25, 2.84], [13.12, 4.67, 11.48], [0.58, 1.04, 6.03], [6.6, 10.45, 10.79], [11.42, 4.74, 8.23], [13.9, 10.05, 7.47], [5.34, 13.63, 4.32], [1.12, 11.58, 7.75], [13.72, 4.82, 1.62], [5.79, 12.49, 1.15], [4.97, 8.74, 11.12], [11.28, 6.19, 11.55], [4.4, 7.29, 13.98], [11.88, 12.75, 0.85], [12.06, 8.47, 0.04]], "Si": [[11.12, 13.79, 10.05], [13.49, 4.48, 9.22], [1.01, 9.7, 10.65], [2.49, 8.47, 13.54], [1.39, 2.97, 5.04], [1.29, 5.55, 6.55], [0.73, 0.65, 2.83], [12.21, 1.51, 8.52], [11.25, 13.77, 13.43], [13.21, 0.09, 0.9]]}}, "density": {"method": "The volume that VASP's r²SCAN+rVV10 gave after the learned potential's quench.", "known_error": "It was about 4% under the measured density in 32 chalcogenide glasses and films.", "g_per_cm3": 4.01}, "thermal_conductivity": {"method": "Calculated by the harmonic theory of Allen and Feldman, in r²SCAN+rVV10 without spin, by our plane-wave PAW DFT code. That relaxed the cell's atoms again at its volume, to 0.003 eV/Å, and found its force constants by perturbation theory, at 300 eV and Γ. They were interpolated to 4×4×4 wavevectors, with the long-ranged forces of the Born charges. A mode's diffusivity sums its couplings to the others by the heat flux, and we gave that sum's delta function a Gaussian's standard deviation of 0.38 meV, which is four spacings of the lower half of the modes. The modes have Bose–Einstein statistics, and the structure is frozen at every temperature. Anharmonicity, the long free paths of sound waves, any electrons' heat and a film's interfaces are left out.", "known_error": "It usually reads low, and it failed its check on changes. For about 35 chalcogenide glasses and films at room temperature, it gave a median of about 0.75 of the measured value, and 0.6 to 1.15 for eight in ten. Most bulk selenides read about 0.7, as did Ge₂Sb₂Te₅, the best-measured film, while one laboratory's films and two Te-rich glasses mostly read high. It followed the changes among bulk Ge–Ga–Se glasses, but among like tellurides it did worse than assuming none. Other temperatures are unchecked, and many such glasses soften or crystallise below 600 K.", "at_300_k_w_per_m_k": 0.134, "along_x_y_and_z_at_300_k_w_per_m_k": [0.141, 0.107, 0.153], "by_temperature_w_per_m_k": {"100 K": 0.123, "150 K": 0.129, "200 K": 0.131, "250 K": 0.133, "300 K": 0.134, "400 K": 0.135, "500 K": 0.135, "600 K": 0.135}}, "dielectric_response": {"method": "Perturbation theory in r²SCAN+rVV10 by our DFT code, on one shifted k-point, with the ions' part from the harmonic modes at Γ. One soft mode can dominate that part in a cell.", "known_error": "These weren't checked against measurements, and defect levels in a quenched cell's gap can inflate them. In 99 chalcogenide cells the electronic constant was a median 6% above that of a method in VASP, and the static one 9%.", "electronic_dielectric_constant": 6.69, "static_dielectric_constant": 7.99, "mean_born_charges_e": {"Se": -0.26, "Si": 2.3}}, "run_times": ["r²SCAN+rVV10 relaxation, perturbation theory with a field and Allen–Feldman sums in our DFT code (100 atoms): 1,120 s on 16 vCPUs (AMD EPYC)."]}